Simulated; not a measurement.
{"formula": "ZrCuAl2", "space_group": "R-3m", "property": "orbital make-up of the electronic states", "method": {"name": "r²SCAN, with Löwdin's projections of the states", "program": "our DFT code", "known_error": "In our tests on 61 crystals, our DFT code and VASP agreed within 0.05 eV on a centre and 1 point on a share nine times in ten, but another choice of orbitals often changes a share by 10 to 60% of itself, and typically moves a centre by 0.1 eV, or by 0.3 for an early metal's d and 0.7 for a metal's p."}, "notes": ["Our DFT code projects the states on free atoms' orbitals, made orthogonal by Löwdin's method, and our own script averages over energy, so counts and shares are approximate.", "A shell's centre is the mean energy of the middle 80% of its filled states, over all its element's atoms, and its marks are the means around their 10% and 90% points. Its count includes its share of the bonds, so a formally empty shell has one too.", "Energies are from the Fermi level, and states are counted down to −12 eV, or −17 for Zr 4d and Al 3p. A shell may have gaps between its marks, so its centre is a mean and needn't be a level. Weight in a distant band can pull a mark far out, and the centre too.", "Densities of states are of both spins, and are converged to about 5%, except beside narrow peaks and in dips. Those at the Fermi level are averaged over about 0.1 eV, so beside a steep edge they take in its tail.", "The rest of the states lies in shells that aren't named, such as most elements' outer s, or in no orbital, as between the atoms. Most metals' empty p shells aren't projected on, so their neighbours' counts and shares take in part of that weight."], "values": {"filled_shells": {"Zr 4d": {"electrons_per_atom": 3.2, "centre_eV": -1.72, "lower_mark_eV": -5.0, "upper_mark_eV": -0.4}, "Cu 3d": {"electrons_per_atom": 9.7, "centre_eV": -3.84, "lower_mark_eV": -4.7, "upper_mark_eV": -2.8}, "Al 3p": {"electrons_per_atom": 2.5, "centre_eV": -3.5, "lower_mark_eV": -7.5, "upper_mark_eV": -0.9}}, "states_at_the_fermi_level_per_eV_per_atom": 0.25, "mean_states_per_eV_per_atom_in_ranges_from_the_fermi_level": {"−1.5 to 0 eV": 0.54, "−0.3 to 0 eV": 0.31, "0 to 0.3 eV": 0.25, "0 to 1.5 eV": 0.35}, "shares_at_the_fermi_level_percent": {"Zr 4d": 61, "Al 3p": 22, "Cu 3d": 7, "the rest": 10}, "states_at_the_fermi_level_per_eV_per_atom_of_its_element": {"Zr 4d": 0.62, "Cu 3d": 0.066, "Al 3p": 0.11}}, "structure": {"cell": {"a": 5.28, "c": 23.873}, "sites": [["Zr", "3a", 0, 0, 0], ["Zr", "6c", 0, 0, 0.1412], ["Cu", "3b", 0, 0, 0.5], ["Cu", "6c", 0, 0, 0.3342], ["Al", "18h", 0.1651, 0.8349, 0.2498]], "relaxed_in": "r²SCAN", "starting_structure": "a calculated one from the Alexandria database"}, "ground_state": {"method": "r²SCAN", "program": "our DFT code", "energy_above_hull_meV_per_atom": 0, "magnetic_order": "none"}, "notes_on_the_results": {"notes": ["Within 1.5 eV of the Fermi level the density of states, per eV and atom and averaged over about 0.1 eV, is highest (0.83) at −0.70 eV. It stays above half of that from −2.48 to −0.33 eV, which reaches beyond those 1.5 eV. Within 1.5 eV of the Fermi level it is lowest (0.18) at +0.35 eV."]}, "run_times": {"this_property": ["Our DFT code, r²SCAN single point with density of states (12 atoms, 8×8×8 k-mesh, 15×15×15 k-mesh for the density of states): 28 s on 16 vCPUs (AMD EPYC)."]}}